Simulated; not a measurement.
{"material": "perovskite SrTiO₃, as a (110) film at +1% biaxial strain", "wanted": "its permittivity, soft modes and gap, as a capacitor's dielectric", "series": ["perovskite SrTiO₃, as a (hkl) film at +1% biaxial strain: the film's plane changes", "perovskite SrTiO₃, as a (110) film under biaxial strain: the strain changes"], "method": "Plane-wave PAW DFT in VASP 6.6.1 (a patched build, r10), at 0 K and without spin, in a neutral periodic cell, Sr₄Ti₄O₁₂. It has a cutoff of 600 eV, mostly the GW potentials, a correction for Pulay stress, and 16 k-points, moved a quarter of a step off Γ. The learned potential PET-MAD searched for distortions from 34 shaken starts, in 2 orientations, and PBEsol relaxed its lowest 3 minima and went on from the lowest. Each functional relaxed the atoms and the lattice itself, and went on downhill wherever a vibration at Γ was unstable, alone or with a strain, whose stiffness was taken from the learned potential. So only distortions with this cell's period were tried. The film is a bulk cell with no surfaces, which can stretch and shear out of its plane. Its strain is counted from the stress-free cell's lattice in the same functional, made cubic at its own volume, and is positive in tension. Force constants are by central differences: along all 57 directions in PBEsol, and along the soft and polar ones (11 in r²SCAN+rVV10 and 14 in the LDA) in the others, with PBEsol's between the rest. Optical permittivities and Born charges are by perturbation theory, which VASP doesn't have for meta-GGAs. So each permittivity that is labelled r²SCAN+rVV10 has that functional's structure and forces, but PBEsol's optical part and Born charges on that structure. For fields of 1 MV/cm, the atoms are relaxed at fixed strain under the field's forces on their zero-field Born charges, with the symmetry that the field leaves. Gaps are on a finer mesh through Γ. A hybrid's is for the r²SCAN+rVV10 structure, as PBEsol's gap there plus the hybrid's change from it on a coarse mesh. The dielectric-dependent hybrid is PBE0 with its share of exact exchange set to 1 over PBEsol's mean optical permittivity there.", "definitions": "Permittivities are relative and at fixed strain, for one domain with classical ions at 0 K, and have no part from moving walls, hopping defects or carriers. a, b and c are the conventional axes of the ideal perovskite structure, as this cell deforms them. Where it shears them, values along a, b and c are along the three perpendicular directions that lie nearest to them. A mean is a third of the trace. A numerical range is for every force constant being 0.1 eV/Å² stiffer or softer, and a permittivity is given as over a value where a direction that carries a dipole is too flat to resolve. The permittivity between two fields is the change in electric displacement over the change in field, each applied to the relaxed cell. An axis's soft mode is the lowest transverse vibration that gives at least a tenth of the ions' permittivity along it, or else the one that gives most. Where several give about a tenth, a slight change in the forces can change which that is. Even with no strain, a film's plane can split equal vibrations, and so their share. A negative frequency is an imaginary one. A polar distortion is one that allows a polarisation which the ions on their ideal sites wouldn't, and may be only a dopant's off-centring. Shifts are from the nearest ideal sites, less the anions' mean shift. Their polarisation has no part from the electrons, and includes that of the atoms that move around a dopant or vacancy, which isn't ferroelectricity. Space groups hold within 0.012 Å, and coordinations are Hoppe's effective ones. A cell's framework is the bonds of the cations on Ti's sites, up to 1.3 times each one's mean length. The cell counts as its phase while it keeps most of the ideal framework's bonds, gains few others, and keeps roughly its shape, so it may be tilted, distorted, or rebuilt around a dopant.", "known_errors": ["Against measurements, where the first method is judged by marks that were set beforehand. In these checks alone, a cell with any polar distortion counts as having a 1/ε of 0, since none of the measured crystals is ferroelectric.", "1/ε of titanates and KTaO₃ at room temperature, in r²SCAN+rVV10, PBEsol and the LDA: 5 values are off by a mean 46%, 61% and 32%, or with signs −43%, −61% and −12% (mark 20%). That misses. Scored again afterwards, with each polar cell's own permittivity: 5 values are off by a mean 36%, 42% and 32%, or with signs −33%, −41% and −12%.", "1/ε of rutile, titanates and BaZrO₃ under 50 K, in r²SCAN+rVV10, PBEsol and the LDA: 6 values are off by a mean 32%, 49% and 31%, or with signs −27%, −49% and −2.7% (mark 20%). That misses.", "1/ε between undoped oxides or their axes, in r²SCAN+rVV10, PBEsol and the LDA: 20 changes are off by 23%, 24% and 26% of their mean size (mark 50%); the sign is right in 20, 20 and 20 of 20 (mark 80%). That passes. Scored again afterwards, with each polar cell's own permittivity: 20 changes are off by 24%, 26% and 26% of their mean size; the sign is right in 20, 19 and 20 of 20.", "Whether a crystal, alloy or strained film is ferroelectric when cold, in r²SCAN+rVV10, PBEsol and the LDA: it's right in 17, 15 and 17 of 19 (mark 80%). That passes.", "Anatase's soft mode under strain, with no measurement on strained rutile, in r²SCAN+rVV10, PBEsol and the LDA: 3 changes are off by 113%, 121% and 62% of their mean size (mark 50%); the sign is right in 3, 3 and 3 of 3 (mark 100%). That misses.", "SrTiO₃'s permittivity between ±1 MV/cm at room temperature, from a fit that is probably extrapolated, and which of two directions in rutile a field lowers more, in r²SCAN+rVV10, PBEsol and the LDA: 1 value is off by 39%, 54% and 17%, or with signs 39%, 54% and 17% (mark 30%); the sign is right in 1, 1 and 1 of 1 (mark 100%). That misses.", "Undoped oxides' soft modes at room temperature, in r²SCAN+rVV10, PBEsol and the LDA: 11 values are off by a mean 17%, 27% and 15%, or with signs −14%, −27% and −9% (mark 15%). That misses.", "Lattice constants from rutile to RuO₂, IrO₂ and SnO₂, in r²SCAN+rVV10, PBEsol and the LDA: 6 changes are off by 10%, 17% and 16% of their mean size (mark 20%); the sign is right in 6, 6 and 6 of 6 (mark 100%). That passes.", "Undoped oxides' lattice constants at room temperature, in r²SCAN+rVV10, PBEsol and the LDA: 12 values are off by a mean 0.2%, 0.3% and 1.2%, or with signs −0.2%, −0.3% and −1.2% (mark 0.5%). That passes.", "Undoped oxides' optical permittivity, which for the first method is PBEsol's on its structure, in r²SCAN+rVV10, PBEsol and the LDA: 7 values are off by a mean 15%, 16% and 15%, or with signs 15%, 16% and 15% (mark 10%). That misses.", "Undoped oxides' gaps, mostly optical ones, in HSE06, the dielectric-dependent hybrid, r²SCAN+rVV10, PBEsol and the LDA: 18 values are off by a mean 8%, 6%, 29%, 42% and 40%, or with signs −2.6%, 3.0%, −29%, −42% and −40% (mark 10%); 11 changes are off by 38%, 20%, 38%, 48% and 43% of their mean size (mark 50%); the sign is right in 10, 11, 10, 9 and 10 of 11 (mark 80%). That passes.", "Undoped SrTiO₃ is slightly ferroelectric here in r²SCAN+rVV10 and PBEsol, but not in the LDA, so a change that undoes this can raise its permittivity. The real crystal isn't polar even when cold, because of its ions' quantum motion, which is left out here.", "A ferroelectric cell's permittivity is that of one frozen domain. So a dopant or strain that makes it more polar can lower it here, and yet raise it at room temperature, by bringing the Curie point nearer. No such permittivity has a check against measurements.", "A finer k-mesh moved a soft mode's force constant by up to 0.1 eV/Å² in rutile, anatase and SrTiO₃, which is about 3% of a permittivity of 100, and 30% of one of 1,000. Equivalent axes can differ by as much. Four cases were repeated whole on finer meshes, which moved their gaps by under 1%.", "In the first 63 repeats in Quantum ESPRESSO, with other potentials, PBEsol's 1/ε differed by a median 3%. Soft crystals differed more: KTaO₃'s permittivity was about 330 here and 2,500 there, and BaO's 109 and 75.", "The learned potential slightly favours polar forms. Of the first 135 cells that were searched again from another seed, two ended lower, by 1 and 4 meV per formula unit. "], "doubts": ["Some of these results are doubtful; see the notes after them."], "static_permittivity_normal_to_the_film": {"r²SCAN+rVV10": 530, "PBEsol": 234, "LDA": 417}, "static_permittivity_along_a_b_c": {"r²SCAN+rVV10": [930, 930, 102], "PBEsol": [307, 307, 96.7], "LDA": [600, 600, 331]}, "mean_static_permittivity": {"r²SCAN+rVV10": 660, "PBEsol": 237, "LDA": 510}, "principal_static_permittivities": {"r²SCAN+rVV10": [83.7, 550, 1340], "PBEsol": [76.1, 255, 379], "LDA": [317, 430, 790]}, "optical_permittivity_along_a_b_c": {"PBEsol on the r²SCAN+rVV10 structure": [6.2, 6.2, 5.9], "PBEsol": [6.11, 6.11, 5.85], "LDA": [6.28, 6.28, 6.19]}, "normal to the film": {"static_permittivity's_numerical_range": {"r²SCAN+rVV10": [375, "no upper bound"], "PBEsol": [191, "no upper bound"], "LDA": [353, 520]}, "permittivity_between_fields_of_±1_MV_per_cm": {"r²SCAN+rVV10": 261, "PBEsol": 286, "LDA": 239}, "polarisation_gained_in_each_field_uC_per_cm2": {"r²SCAN+rVV10": [31.87, 14.22], "PBEsol": [39.94, 10.55], "LDA": [28.26, 13.94]}, "energy_stored_in_each_field_J_per_cm3": {"r²SCAN+rVV10": [5.92, 5.3], "PBEsol": [5.21, 4.4], "LDA": [5.59, 5.41]}}, "soft_mode_along_a_b_c_per_cm": {"r²SCAN+rVV10": [40, 40, 27], "PBEsol": [49, 49, 34], "LDA": [53, 53, 29]}, "its_share_of_the_ions'_permittivity": {"r²SCAN+rVV10": [0.57, 0.57, 0.21], "PBEsol": [0.16, 0.16, 0.25], "LDA": [0.31, 0.31, 0.48]}, "the_cell's_lowest_and_highest_optical_vibration_per_cm": {"PBEsol": [34, 810]}, "gap_eV": {"r²SCAN+rVV10": 2.35, "PBEsol": 2.06, "LDA": 2.02, "HSE06": 3.46, "dielectric-dependent hybrid": 3.42}, "dielectric-dependent_hybrid's_share_of_exact_exchange": 0.164, "space_group": {"r²SCAN+rVV10": "Cc, with a polar distortion", "PBEsol": "Cc, with a polar distortion", "LDA": "Cc, with a polar distortion"}, "a_b_c_A": {"r²SCAN+rVV10": [3.905, 3.905, 3.936], "PBEsol": [3.899, 3.899, 3.932], "LDA": [3.858, 3.858, 3.892]}, "angles_deg": {"r²SCAN+rVV10": [90.0, 90.0, 90.9], "PBEsol": [90.0, 90.0, 91.0], "LDA": [89.9, 89.9, 91.0]}, "volume_per_formula_unit_A3": {"r²SCAN+rVV10": 60.01, "PBEsol": 59.76, "LDA": 57.94}, "mean_polar_shift_of_Ti_along_a_b_c_A": {"r²SCAN+rVV10": [-0.027, -0.027, 0.091], "PBEsol": [-0.044, -0.044, 0.098], "LDA": [-0.02, -0.02, 0.052]}, "polarisation_of_the_ions'_shifts_by_formal_charges_uC_per_cm2": {"r²SCAN+rVV10": 14.6, "PBEsol": 17.7, "LDA": 9.1}, "mean_angle_at_the_anions_that_join_octahedra_deg": {"r²SCAN+rVV10": 172.4, "PBEsol": 169.8, "LDA": 170.2}, "as_a_film": {"normal_along_a_b_c": [0.71, 0.71, 0.0], "mean_stress_in_the_plane_GPa": {"r²SCAN+rVV10": 3.1, "PBEsol": 2.9, "LDA": 3.2}, "energy_over_the_stress-free_cell_meV_per_formula_unit": {"r²SCAN+rVV10": 11.5, "PBEsol": 10.1, "LDA": 11.6}}, "what_explains_them_in_r²SCAN+rVV10": {"by_element": {"Sr": {"mean_bond_A": 2.752, "shortest_bond_A": 2.639, "coordination": 11.6, "largest_shift_A": 0.08, "mean_PBEsol_born_charge_along_a_b_c_e": [2.54, 2.54, 2.56]}, "Ti": {"mean_bond_A": 1.952, "shortest_bond_A": 1.879, "coordination": 5.8, "largest_shift_A": 0.1, "mean_PBEsol_born_charge_along_a_b_c_e": [7.11, 7.11, 6.57]}, "O": {"largest_shift_A": 0.12, "mean_PBEsol_born_charge_along_a_b_c_e": [-3.22, -3.22, -3.05]}}, "framework's_bonds": {"ideal": 24, "lost": 0, "new": 0}, "valence_edge": {"over_the_mean_potential_at_the_oxygen_cores_eV": 122.23, "elements'_shares": {"O": 0.98}}, "conduction_edge": {"over_the_mean_potential_at_the_oxygen_cores_eV": 124.57, "elements'_shares": {"Ti": 0.94}}}, "changes": {"from": "perovskite SrTiO₃, as a (110) film at 0% biaxial strain", "1000 over the static permittivity normal to the film": {"r²SCAN+rVV10": -0.2, "PBEsol": -0.1, "LDA": 1.3, "methods_agree_on_the_sign": "too close to tell", "note": "In r²SCAN+rVV10 this change is only an estimate, since a direction in the cell that it's compared with is too flat to resolve. With a force constant of 0.02 eV/Å² there, 1000 over that cell's permittivity is 2.1, but it could be from 0 to 2.9."}, "1000 over the mean static permittivity": {"r²SCAN+rVV10": -0.1, "PBEsol": 0.9, "LDA": 1.8, "methods_agree_on_the_sign": "too close to tell", "note": "In r²SCAN+rVV10 this change is only an estimate, since a direction in the cell that it's compared with is too flat to resolve. With a force constant of 0.02 eV/Å² there, 1000 over that cell's permittivity is 1.6, but it could be from 0 to 2.5."}, "the permittivity between fields of ±1 MV/cm normal to the film": {"r²SCAN+rVV10": -19.0, "PBEsol": -24.0, "LDA": 2.0, "methods_agree_on_the_sign": "too close to tell"}, "the gap, in eV": {"r²SCAN+rVV10": -0.04, "PBEsol": -0.05, "LDA": 0.05, "HSE06": -0.05, "dielectric-dependent hybrid": -0.01, "methods_agree_on_the_sign": "no"}}, "r²SCAN+rVV10_structure": {"cell_A": [[3.873, 3.873, 0.0], [3.936, -3.936, 0.0], [0.0, 0.0, -7.873]], "fractional_positions": {"Sr": "0.9970 0.0000 0.4951; 0.9970 0.0000 0.9951; 0.4970 0.5000 0.4951; 0.4970 0.5000 0.9951", "Ti": "0.9956 0.5006 0.7426; 0.9956 0.4994 0.2426; 0.4956 0.9994 0.7426; 0.4956 0.0006 0.2426", "O": "0.0019 0.5220 0.5045; 0.0019 0.4780 0.0045; 0.2600 0.2573 0.7430; 0.5019 0.9780 0.5045; 0.2455 0.2429 0.2649; 0.5019 0.0220 0.0045; 0.2455 0.7571 0.7649; 0.2600 0.7427 0.2430; 0.7600 0.2427 0.7430; 0.7455 0.7429 0.7649; 0.7455 0.2571 0.2649; 0.7600 0.7573 0.2430"}}, "notes_on_the_results": {"doubts": ["In r²SCAN+rVV10 and PBEsol a vibration that carries a dipole is so soft that the static permittivity normal to the film is uncertain by more than 20%.", "In r²SCAN+rVV10, PBEsol and the LDA a field of 1 MV/cm seems to switch the cell to another polarisation or form, which may even lie slightly lower, so the permittivity between the fields includes that jump, and may not be reversible.", "In r²SCAN+rVV10, PBEsol and the LDA the cell is polar, so its permittivity may be a frozen ferroelectric's, and far from that at room temperature.", "In r²SCAN+rVV10 a vibration is so flat that the space group, and the directions of any tilts or polarisation, aren't settled."]}, "run_times": ["a search with the learned potential PET-MAD, 2 runs (20 atoms): 117 to 157 s each on 16 vCPUs (AMD EPYC).", "PBEsol relaxation in VASP, 6 runs (20 atoms): 125 to 739 s each on 16 vCPUs (AMD EPYC, Intel Xeon).", "PBEsol forces on displaced atoms in VASP, 4 runs (20 atoms): 836 to 1,289 s each on 16 vCPUs (AMD EPYC).", "r²SCAN+rVV10 relaxation in VASP, 3 runs (20 atoms): 293 to 1,237 s each on 16 vCPUs (AMD EPYC, Intel Xeon).", "PBEsol permittivity and Born charges by perturbation theory in VASP, 3 runs (20 atoms): 565 to 1,308 s each on 16 vCPUs (AMD EPYC, Intel Xeon).", "r²SCAN+rVV10 forces on displaced atoms in VASP, 6 runs (20 atoms): 556 to 840 s each on 16 vCPUs (AMD EPYC, Intel Xeon).", "r²SCAN+rVV10 relaxation under constant forces in VASP, 4 runs (20 atoms): 701 to 1,317 s each on 16 vCPUs (AMD EPYC, Intel Xeon).", "r²SCAN+rVV10 levels on a fine mesh in VASP (20 atoms): 502 s on 16 vCPUs (AMD EPYC).", "PBEsol relaxation under constant forces in VASP, 2 runs (20 atoms): 751 to 804 s each on 16 vCPUs (AMD EPYC).", "PBEsol levels on a fine mesh in VASP, 3 runs (20 atoms): 176 to 236 s each on 16 vCPUs (AMD EPYC).", "LDA relaxation in VASP, 2 runs (20 atoms): 424 to 856 s each on 16 vCPUs (AMD EPYC).", "LDA forces on displaced atoms in VASP, 4 runs (20 atoms): 135 to 677 s each on 16 vCPUs (AMD EPYC, Intel Xeon).", "LDA permittivity and Born charges by perturbation theory in VASP (20 atoms): 783 s on 16 vCPUs (AMD EPYC).", "LDA relaxation under constant forces in VASP, 2 runs (20 atoms): 324 to 515 s each on 16 vCPUs (AMD EPYC, Intel Xeon).", "LDA levels on a fine mesh in VASP (20 atoms): 141 s on 16 vCPUs (AMD EPYC).", "HSE06 single point in VASP, 2 runs (20 atoms): 371 to 381 s each on 32 vCPUs (AMD EPYC).", "dielectric-dependent hybrid single point in VASP (20 atoms): 284 s on 32 vCPUs (Intel Xeon)."]}